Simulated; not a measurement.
{"formula": "CuNb13O33", "space_group": "C2/m", "property": "surface energy and band edges", "of": {"face": "(0 0 1)", "terminations": ["O, with O at 1.57 Å beneath it as cut", "O, with Nb at 0.22 Å, O at 0.70 Å and O at 1.35 Å beneath it as cut"]}, "method": {"name": "r²SCAN on a slab", "program": "dft"}, "notes": ["The cut isn't flat, but goes round some atoms.", "The cut breaks 11.6 Nb–O (2.06 to 2.40 Å) bonds per nm², for the two new faces together.", "The slab's two sides differ, so its energy and stress are their means, and any pair of numbers is in the order of the terminations.", "The slab is bare and stoichiometric. A learned potential (PET-OMat) chose its cut.", "The remaining notes are on the crystal's structure and ground state.", "r²SCAN binds monovalent Cu in oxides too weakly against divalent Cu and the metal, by about 0.1 eV for each Cu atom in our test against measurement. So it makes Cu₂O unstable against CuO and Cu, though the real one is stable.", "r²SCAN puts Cu's and Ag's filled d levels too high, so such a compound's gap is typically 0.8 to 1.5 eV too narrow, and can close."], "caution": "Some of these results are doubtful; see the notes after them.", "values": {"mean_surface_energy_J_per_m2": null, "ionisation_energy_eV": null, "electron_affinity_eV": null}, "structure": {"cell": {"a": 22.619, "b": 3.811, "c": 15.502, "beta": 91.55}, "sites": [["Cu", "2a", 0, 0, 0], ["Nb", "2c", 0, 0, 0.5], ["Nb", "4i", 0.0694, 0, 0.7285], ["Nb", "4i", 0.088, 0, 0.1805], ["Nb", "4i", 0.1389, 0, 0.9665], ["Nb", "4i", 0.156, 0, 0.4082], ["Nb", "4i", 0.2242, 0, 0.6384], ["Nb", "4i", 0.2927, 0, 0.8726], ["O", "2d", 0, 0.5, 0.5], ["O", "4i", 0.0125, 0, 0.2116], ["O", "4i", 0.0345, 0, 0.6198], ["O", "4i", 0.0731, 0, 0.0486], ["O", "4i", 0.0825, 0, 0.4531], ["O", "4i", 0.102, 0, 0.8649], ["O", "4i", 0.129, 0, 0.2896], ["O", "4i", 0.1526, 0, 0.6931], ["O", "4i", 0.1821, 0, 0.113], ["O", "4i", 0.1959, 0, 0.5267], ["O", "4i", 0.2235, 0, 0.9307], ["O", "4i", 0.2512, 0, 0.3624], ["O", "4i", 0.2664, 0, 0.7637], ["O", "4i", 0.3201, 0, 0.5989], ["O", "4i", 0.3456, 0, 0.0028], ["O", "4i", 0.3884, 0, 0.8336], ["O", "4i", 0.4294, 0, 0.2536]], "relaxed_in": "r²SCAN", "starting_structure": "a measured one from the Crystallography Open Database", "slab": {"atoms": 94, "thickness_A": 31.0, "surface_cell": {"a": 3.81, "b": 11.47, "gamma": 99.6}}}, "ground_state": {"method": "r²SCAN", "program": "dft", "energy_above_hull_meV_per_atom": 3, "magnetic_order": "none"}, "notes_on_the_results": {"notes": ["As cut, the slab seems to have an electric field inside, from a polar cut or from charge that passes between its sides, and it wasn't relaxed. Another termination of this face needn't have one. Such a field tilts a slab's levels, and makes its energy depend on its thickness. So its figures are unreliable, and none is given as a value."], "on_the_method": {"known_error": "None applies, since it gives no value."}}, "run_times": {"this_property": ["The learned potential PET-OMat, first guess at the structure, which DFT may not use (47 atoms): 16 s on 4 vCPUs (AMD EPYC).", "The learned potential PET-OMat, screening and relaxations of candidate slabs, 4 runs: from 5.6 min (at most 128 atoms, 1 face) to 13 min (at most 128 atoms, 8 faces) on 16 vCPUs (AMD EPYC), summing to 38 min.", "r²SCAN relaxation in a fixed cell, 6 runs (cell with vacuum): from 42 s (47 atoms, 10 k-points, 9 steps) to 4.8 min (94 atoms, 20 k-points, 9 steps) on 16 vCPUs (AMD EPYC), summing to 14 min.", "r²SCAN single point, 15 runs: from 17 s (47 atoms, 24 k-points) to 10 min (94 atoms, 75 k-points, cell with vacuum) on 16 vCPUs (AMD EPYC), summing to 37 min.", "r²SCAN single point (47 atoms, 4 k-points, cell with vacuum): 40 s on 4 vCPUs (AMD EPYC).", "r²SCAN single point with band energies, 4 runs: from 13 s (47 atoms, 40 k-points, bands at 1 k-point) to 5.3 min (188 atoms, 16 k-points, bands at 15 k-points, cell with vacuum) on 16 vCPUs (AMD EPYC), summing to 7.2 min.", "HSE06 single point with band energies (47 atoms, 20 k-points, bands at 3 k-points): 79 s on 32 vCPUs (AMD EPYC).", "HSE06 single point (47 atoms, 4 k-points, cell with vacuum): 11 min on 16 vCPUs (AMD EPYC).", "HSE06 single point (94 atoms, 5 k-points, cell with vacuum): 24 min on 32 vCPUs (AMD EPYC).", "Together these used 42 vCPU-hours.", "These runs were for 5 cuts of its faces together."]}}